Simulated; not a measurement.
{"formula": "Au6GaBi", "space_group": "P4/mmm", "property": "band gap", "method": {"name": "HSE06, without phonons or spin–orbit coupling, but for the values that name the coupling", "program": "dft", "known_error": "In our tests HSE06 closed several narrow gaps, of up to 0.3 eV, and an optical one of 0.75 eV. A zero can also be false where the real crystal has a lower symmetry."}, "values": {"band_gap_eV": 0.0, "band_gap_with_spin_orbit_eV": 0.0}, "structure": {"cell": {"a": 3.939, "c": 10.456}, "sites": [["Au", "2g", 0, 0, 0.3688], ["Au", "4i", 0, 0.5, 0.1699], ["Ga", "1c", 0.5, 0.5, 0], ["Bi", "1d", 0.5, 0.5, 0.5]], "relaxed_in": "r²SCAN", "starting_structure": "a calculated one from the Alexandria database"}, "ground_state": {"method": "r²SCAN", "program": "dft", "energy_above_hull_meV_per_atom": 46, "band_gap_eV": 0.0, "band_gap_with_spin_orbit_eV": 0.0, "magnetic_order": "none"}, "notes_on_the_results": {"notes": ["When HSE06 is made self-consistent with spin–orbit coupling, there is still no gap."]}, "run_times": {"this_property": ["HSE06 single point with band energies (8 atoms, 147 k-points, bands at 12 k-points): 29 s on 16 vCPUs (AMD EPYC).", "r²SCAN+SOC single point with band energies (8 atoms, 196 k-points, with a search for the band edges over many further k-points): 13 s on 16 vCPUs (AMD EPYC).", "HSE06+SOC single point with band energies (8 atoms, 147 k-points, bands at 5 k-points): 2.1 min on 32 vCPUs (AMD EPYC).", "Together these used 77 vCPU-minutes."]}}